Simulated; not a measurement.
{"formula": "GdIr2", "space_group": "Fd-3m", "property": "surface energy and work function", "of": {"face": "(1 0 0)", "termination": "half a plane of Gd, with 2 Ir at 0.95 Å beneath it as cut"}, "method": {"name": "r²SCAN on a slab", "program": "dft", "known_error": "In our r²SCAN tests on four faces of Fe and Ni, work functions were 0.25 to 1.0 eV too low, and Fe's mean surface energy matched measurement; other magnets' are untested."}, "notes": ["The slab was started in the crystal's magnetic order, and no other was tried at the face.", "The surface stress is rough: in our test on one face of a metal, it went from 0.8 to 1.9 N/m with the mesh and the thickness.", "The moments are sizes, for each element's outermost atoms, however deep those lie. Each is within a sphere whose radius is about 0.4 of its atom's shortest bond, so a change in that bond at the face changes the value by that alone.", "The cut leaves half of one plane on each side, and a face that ends in a whole plane can have very different values.", "The cut breaks 34.9 Gd–Ir (3.14 Å), 14.0 Ir–Ir (2.67 Å) and 7.0 Gd–Gd (3.28 Å) bonds per nm², for the two new faces together.", "The slab is bare and stoichiometric. A learned potential (PET-OMat, with Tb for Gd) chose its cut and starting positions, from which r²SCAN relaxed it. A reconstruction may have been missed, and no other thickness was tried.", "The values leave out spin–orbit coupling.", "The remaining notes are on the crystal's structure and ground state.", "r²SCAN can choose the wrong magnetic order in a metal."], "caution": "The crystal's structure or ground state is in some doubt; see the notes after the results.", "structure": {"origin_choice": 2, "cell": {"a": 7.565}, "sites": [["Gd", "8a", 0.125, 0.125, 0.125], ["Ir", "16d", 0.5, 0.5, 0.5]], "relaxed_in": "r²SCAN", "starting_structure": "a measured one from the Crystallography Open Database", "slab": {"atoms": 36, "thickness_A": 11.3, "surface_cell": {"a": 7.57, "b": 7.57, "gamma": 90.0}}}, "values": {"surface_energy_J_per_m2": 2.06, "work_function_eV": 3.73, "tensile_surface_stress_averaged_over_directions_N_per_m": 1.8, "outer_atoms_move_out_from_slab_middle_A": {"Gd": -0.2}, "moment_within_spheres_of_topmost_atoms_μB": {"Gd": 7.13}, "their_moment_within_spheres_in_the_crystal_μB": {"Gd": 7.11}}, "ground_state": {"method": "r²SCAN", "program": "dft", "energy_above_hull_meV_per_atom": 0, "magnetic_order": "ferromagnetic"}, "notes_on_the_results": {"notes": ["Another cut of this face gives 2.16 J/m², as the mean of its two sides.", "Another cut of this face gives 2.09 J/m².", "The remaining notes are on the crystal's structure and ground state.", "Spin–orbit coupling takes the ground state's density of states at the Fermi level from 0.45 to 0.67 per eV per atom. So large a change may come from a sharp peak, and is then unreliable."]}, "run_times": {"this_property": ["The learned potential PET-OMat, first guess at the structure, which DFT may not use (6 atoms): 7 s on 4 vCPUs (Intel Xeon).", "The learned potential PET-OMat, screening and relaxations of candidate slabs, 4 runs (at most 96 atoms): from 29 s (1 face) to 92 s (7 faces) on 16 vCPUs, summing to 3.4 min.", "r²SCAN relaxation in a fixed cell, 8 runs (spin-polarised, cell with vacuum): from 64 s (18 atoms, 49 k-points, 6 steps) to 7.1 min (36 atoms, 25 k-points, 6 steps) on 16 vCPUs, summing to 22 min.", "r²SCAN single point, 11 runs (spin-polarised): from 46 s (18 atoms, 121 k-points, cell with vacuum) to 5.4 min (36 atoms, 66 k-points, cell with vacuum) on 16 vCPUs, summing to 35 min.", "r²SCAN single point, 3 runs (6 atoms, spin-polarised): from 2.3 min (1,815 k-points) to 4.6 min (2,200 k-points) on 4 vCPUs (Intel Xeon), summing to 9.6 min.", "Together these used 17 vCPU-hours.", "These runs were for 8 cuts of its faces together."]}}